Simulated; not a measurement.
{"formula": "KCaPSe4", "space_group": "P2_1/m", "property": "refractive index and optical absorption", "method": {"name": "r²SCAN+rVV10 by independent particles, moved to HSE06's gap, without excitons, local fields, phonons or spin–orbit coupling", "program": "dft", "known_error": "In our tests on 54 crystals with direct gaps over 1.2 eV, it missed the refractive index measured below the gap by 3% on average, while Abbe numbers were about a quarter too high, and absorption near the edge was often only half the measured."}, "notes": ["Local fields, which are strong in a molecule or a molecular ion, would lower the index most along its bonds, and can halve the birefringence.", "The onsets share the error of HSE06's gap. In our tests on 150 semiconductors to which it gave 1 to 4 eV, HSE06 missed the measured gap by 0.3 eV on average, and was up to about 1 eV too narrow in ionic ones.", "Coordinates of k are in the reciprocal axes of the conventional cell.", "The remaining notes are on the crystal's structure and ground state.", "The gap in r²SCAN+rVV10 is typically 20 to 30% too narrow, by our tests."], "structure": {"cell": {"a": 6.74, "b": 6.91, "c": 8.762, "beta": 107.46}, "sites": [["K", "2e", 0.2602, 0.25, 0.0642], ["Ca", "2e", 0.2359, 0.25, 0.5528], ["P", "2e", 0.7912, 0.25, 0.6844], ["Se", "2e", 0.5979, 0.25, 0.8463], ["Se", "2e", 0.6028, 0.25, 0.4313], ["Se", "4f", 0.0025, 0.5017, 0.7288]], "relaxed_in": "r²SCAN+rVV10", "starting_structure": "a calculated one from the Alexandria database"}, "values": {"refractive_index_at_long_wavelengths": 2.25, "electronic_permittivity": 5.07, "refractive_index_at_589_nm": 2.38, "refractive_index_at_589_nm_by_polarisation": {"at 35° from c": 2.3, "along b": 2.41, "at 17° from a": 2.42}, "birefringence_at_long_wavelengths": 0.088, "birefringence_at_589_nm": 0.119, "abbe_number": null, "onset_of_direct_absorption_at_1_per_μm_eV": 2.92, "onset_above_band_gap_eV": 0.45, "onset_of_direct_absorption_at_10_per_μm_eV": 3.5, "direct_absorption_at_589_nm_per_μm": 0, "efficiency_of_an_ideal_solar_cell_0.5_μm_thick_by_direct_absorption_percent": 5.4}, "ground_state": {"method": "r²SCAN+rVV10", "program": "dft", "energy_above_hull_meV_per_atom": 3, "magnetic_order": "none"}, "notes_on_the_results": {"notes": ["Every transition is moved up by 0.61 eV, which makes the least direct gap 2.59 eV, as in HSE06. The band gap in HSE06 is 2.46 eV, and without phonons nothing is absorbed between the two.", "The transition across r²SCAN+rVV10's least direct gap, at the zone-boundary point k = (0.5, 0, 0), is weak: its Kane energy 2|p|²/m is 0.02 eV, as a mean over polarisations. The first transition at that point whose mean Kane energy is 1 eV or more lies 1.23 eV higher.", "Direct absorption that is under 1 per μm, but can still matter in a thick piece, begins at the least direct gap of 2.59 eV.", "Some polarisation reaches 1 per μm at 2.83 eV, and at 3.17 eV all of them do, a spread of 0.34 eV. The first polarisation lies along b and the last nearly perpendicular to the ab plane, 90° apart.", "Up to 10 eV, the mean ε₂, smoothed by 0.1 eV, has peaks of 7.2 at 6.5 eV and 7.5 at 7.8 eV.", "The mean index rises by 0.1198 from 656 to 486 nm, for an Abbe number of 11.5, which doesn't count, since the crystal absorbs at or near those wavelengths.", "Sunlight (AM1.5G) offers 6.7 mA/cm² above the band gap of 2.46 eV, of which a film 500 nm thick on a mirror, with no reflection at its front, absorbs 2.8 by direct transitions. With only the radiative loss of a perfect absorber with that gap, a film's efficiency would be 5.4%."]}, "run_times": {"this_property": ["HSE06 single point with band energies (14 atoms, 24 k-points, bands at 4 k-points): 14 s on 16 vCPUs (AMD EPYC).", "r²SCAN+rVV10 single point with independent-particle optics (14 atoms, 48 k-points, 24-point k-mesh for the optics, 168 bands, k·p interpolation between the k-points): 99 s on 4 vCPUs (Intel Xeon).", "r²SCAN+rVV10 single point with independent-particle optics (14 atoms, 48 k-points, 1 k-point for the optics, 36 empty bands): 50 s on 4 vCPUs (Intel Xeon).", "Together these used 14 vCPU-minutes."]}}